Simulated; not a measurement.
{"formula": "SiH2Br2", "space_group": "Fdd2", "property": "refractive index and optical absorption", "method": {"name": "r²SCAN+rVV10 by independent particles, moved to HSE06's gap, without excitons, local fields, phonons or spin–orbit coupling", "program": "dft", "known_error": "In our tests on three crystals of molecules or rare-gas atoms the refractive index was 6 to 9% too high, partly because their relaxed cells are denser than the measured ones."}, "notes": ["The onsets rest on HSE06's gap, which is too narrow in such crystals, and leave out excitons, which lower a real edge and so take back much of that error, or reverse it. In our two tests, that gap lay 0.3 and 0.4 eV above the measured edge of absorption.", "Coordinates of k are in the reciprocal axes of the conventional cell.", "The remaining notes are on the crystal's structure and ground state.", "In a crystal of molecules, the gap in r²SCAN+rVV10 was typically 35 to 45% narrower than by G₀W₀ in our tests."], "caution": "Some of these results are doubtful; see the notes after them.", "values": {"refractive_index_at_long_wavelengths": 1.73, "electronic_permittivity": 2.98, "refractive_index_at_589_nm": 1.75, "refractive_index_at_589_nm_by_polarisation": {"along a": 1.86, "along b": 1.64, "along c": 1.76}, "birefringence_at_long_wavelengths": 0.203, "birefringence_at_589_nm": 0.22, "abbe_number": 37, "onset_of_direct_absorption_at_1_per_μm_eV": 6.21, "onset_above_band_gap_eV": 0.37, "onset_of_direct_absorption_at_10_per_μm_eV": 6.41, "direct_absorption_at_589_nm_per_μm": 0, "efficiency_of_an_ideal_solar_cell_0.5_μm_thick_by_direct_absorption_percent": 0.0}, "structure": {"cell": {"a": 13.23, "b": 15.356, "c": 4.506}, "sites": [["Si", "8a", 0, 0, 0], ["H", "16b", 0.01, 0.0806, 0.8262], ["Br", "16b", 0.1127, 0.2373, 0.5308]], "relaxed_in": "r²SCAN+rVV10", "starting_structure": "a calculated one, made by putting other elements into a structure from the Materials Project or the Crystallography Open Database and relaxing it with the learned potential PET-OMat"}, "ground_state": {"method": "r²SCAN+rVV10", "program": "dft", "energy_above_hull_meV_per_atom": 13, "magnetic_order": "none"}, "notes_on_the_results": {"notes": ["Every transition is moved up by 0.78 eV, which makes the least direct gap 5.89 eV, as in HSE06. The band gap in HSE06 is 5.84 eV, and without phonons nothing is absorbed between the two.", "The transition across r²SCAN+rVV10's least direct gap, at a point near k = (0.53, 0, 0), is forbidden or nearly so: its Kane energy 2|p|²/m is under 0.01 eV. The first transition at that point whose mean Kane energy is 1 eV or more lies 0.50 eV higher.", "Direct absorption that is under 1 per μm, but can still matter in a thick piece, begins at the least direct gap of 5.89 eV.", "Some polarisation reaches 1 per μm at 6.14 eV, and at 6.25 eV all of them do, a spread of 0.11 eV. By axis, it is first reached at 6.25 eV along a, 6.14 eV along b and 6.23 eV along c.", "Up to 13 eV, the mean ε₂, smoothed by 0.1 eV, has peaks of 3.4 at 6.9 eV, 3.5 at 8.0 eV, 6.1 at 9.1 eV and 5.6 at 10.5 eV.", "Spin–orbit coupling, which is left out, narrows the band gap by 0.06 eV, and may move the onsets by as much.", "The remaining notes are on the crystal's structure and ground state.", "The crystal's relaxation moved far from the starting structure.", "The crystal lies 13 meV per atom above another structure of this formula, one from our own calculations in space group Ama2."]}, "run_times": {"this_property": ["HSE06 single point with band energies (10 atoms, 24 k-points, bands at 3 k-points): 12 s on 16 vCPUs (Intel Xeon).", "r²SCAN+rVV10 single point with independent-particle optics (10 atoms, 81 k-points, 63 bands, k·p interpolation between the k-points): 68 s on 4 vCPUs (Intel Xeon).", "r²SCAN+rVV10 single point with independent-particle optics (10 atoms, 81 k-points, 1 k-point for the optics, 25 empty bands): 57 s on 4 vCPUs (Intel Xeon).", "Together these used 12 vCPU-minutes."]}}